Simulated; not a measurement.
{"formula": "Ti8CN7", "space_group": "Fm-3m", "property": "lattice thermal conductivity", "of": {"temperature_K": 600}, "method": {"name": "the phonons' Boltzmann equation with three-phonon, four-phonon and isotope scattering but none by electrons, and wave-like tunnelling between branches, on forces from r²SCAN", "program": "The DFT code, phono3py 4.13 and FourPhonon 1.3, with our own scripts for the force constants", "known_error": "In our test on six metals, against the lattice's part in published calculations that have the electrons' scattering, three came within 15% and three were about 2 to 4 times too high, and four carbides and nitrides that we checked for their high values were 4 to 9 times too high."}, "notes": ["The conductivity is the ordered model's. Scattering by disorder is left out, so the disordered alloy's may be several times lower, above all where it mixes unlike masses.", "The conductivity is a mean over directions, for the perfect lattice as it is at 0 K, whether or not that survives to this temperature.", "The force constants were fitted to the forces in 40 randomly displaced supercells, without the long-range forces of Born charges, which need a gap.", "In r²SCAN the crystal has no gap, or one of under 0.1 eV. Heat that electrons carry, which is most of a good metal's, is left out, and so is their scattering of phonons. In our test, InAs, InSb and black phosphorus, whose calculated gaps are under 0.1 eV, came within 13% of their measured conductivities. Cu, TiC and θ-TaN came within 15% of the lattice's part in published calculations that have that scattering, but W was 4 times as high. Al was about 2 to 3.5 times as high as published even without it. TiN, HfN, TaC and NbC, which were checked for their high values, were 4 to 9 times as high as published lattice parts.", "The strongest bonds set the cubic forces' share, which says little of a loosely held atom.", "The carriers' medians are weighted by the heat that each mode carries, and that of the free path needn't be the product of the other two. These medians follow whichever modes still carry the heat, so more scattering can raise them.", "Branches are counted from the lowest at each wavevector.", "The phonons' mesh has 343 wavevectors, and a listed mode's share of the heat is that of all its equivalent wavevectors together. The modes nearest Γ also stand for the longer waves that the mesh misses, so their shares, and those of the lowest frequencies, depend on the mesh. The four-phonon rates are sampled at random, so the lifetime and share of a mode that is scattered mostly that way can be far off.", "Tunnelling between branches is in the conductivity, and is left out of the shares of the heat and of the medians. Tunnelling isn't calculated again for any figure in grains, with one isotope or without four-phonon scattering.", "The grains' walls are taken to scatter every phonon.", "This cell is nearly made up of copies of a smaller one, whose branches it folds together, so tunnelling's share isn't settled. In our test, on structures that a learned potential relaxed and with its forces, practically pure MgO, Si and AlN in cells of 16 to 64 atoms got 11 to 25% less conductivity than in their own cells, and up to 22% of it counted as tunnelling, against under 1%.", "The heat capacity and the diffusivity too are the vibrations' alone.", "The supercells' electrons are smeared by 0.2 eV, which weakens any anomaly that comes from the Fermi surface.", "Wavevectors q are in the reciprocal axes of the conventional cell."], "caution": "Some of these results are doubtful; see the notes after them.", "values": {"conductivity_W_per_m_K": 19, "isotopically_pure_conductivity_W_per_m_K": 20, "conductivity_in_100_nm_grains_W_per_m_K": 11, "lattice_thermal_diffusivity_mm2_per_s": 4.8, "isochoric_heat_capacity_MJ_per_m3_K": 3.97, "heat_carriers": {"median_free_path_nm": 92, "median_speed_km_per_s": 5.6, "median_lifetime_ps": 12, "percent_of_heat_capacity_that_carries_half_the_heat": 0.58}, "frequency_below_which_heat_is_carried_cm-1": {"50%": 142, "90%": 213}, "percent_of_heat_by_frequency_cm-1": {"0 to 75": 14, "75 to 100": 21, "100 to 125": 4, "125 to 150": 12, "150 to 175": 15, "175 to 200": 21, "200 to 225": 4, "225 to 250": 4, "over 250": 4}, "percent_of_heat_by_branch": {"1": 21, "2": 28, "3": 36, "4": 2, "5": 2, "6": 2, "7 to 48": 10}, "modes_that_carry_the_most_heat": [{"branch": 3, "at": "q = (1/7, 1/7, 1/7)", "equivalent_wavevectors": 8, "frequency_cm-1": 96, "speed_km_per_s": 9.7, "lifetime_ps": 28, "percent_of_heat": 16.2}, {"branch": 3, "at": "q = (3/7, 1/7, 1/7)", "equivalent_wavevectors": 24, "frequency_cm-1": 176, "speed_km_per_s": 8.0, "lifetime_ps": 8.3, "percent_of_heat": 7.0}, {"branch": 2, "at": "q = (4/7, 2/7, 0)", "equivalent_wavevectors": 24, "frequency_cm-1": 142, "speed_km_per_s": 5.1, "lifetime_ps": 23, "percent_of_heat": 7.0}, {"branch": 3, "at": "q = (2/7, 2/7, 0)", "equivalent_wavevectors": 12, "frequency_cm-1": 154, "speed_km_per_s": 9.0, "lifetime_ps": 11, "percent_of_heat": 6.6}, {"branch": 2, "at": "q = (2/7, 0, 0)", "equivalent_wavevectors": 6, "frequency_cm-1": 66, "speed_km_per_s": 5.7, "lifetime_ps": 38, "percent_of_heat": 5.4}, {"branch": 1, "at": "q = (2/7, 0, 0)", "equivalent_wavevectors": 6, "frequency_cm-1": 66, "speed_km_per_s": 5.7, "lifetime_ps": 38, "percent_of_heat": 5.4}, {"branch": 1, "at": "q = (2/7, 2/7, 0)", "equivalent_wavevectors": 12, "frequency_cm-1": 93, "speed_km_per_s": 5.7, "lifetime_ps": 21, "percent_of_heat": 4.8}, {"branch": 2, "at": "q = (4/7, 4/7, 0)", "equivalent_wavevectors": 12, "frequency_cm-1": 177, "speed_km_per_s": 4.8, "lifetime_ps": 32, "percent_of_heat": 4.2}], "heat_capacity_weighted_anharmonic_linewidth_percent_of_frequency": 2.5, "cubic_forces_at_classical_thermal_displacements_percent_of_harmonic": 18, "four_phonon_percent_of_heat_carrying_phonons_scattering": 16, "tunnelling_percent_of_conductivity": null}, "structure": {"cell": {"a": 8.488}, "sites": [["Ti", "8c", 0.25, 0.25, 0.25], ["Ti", "24e", 0.2475, 0, 0], ["C", "4a", 0, 0, 0], ["N", "4b", 0.5, 0.5, 0.5], ["N", "24d", 0, 0.25, 0.25]], "relaxed_in": "r²SCAN", "starting_structure": "an ordered model of a disordered alloy, made by putting other elements into a structure from the Materials Project or the Crystallography Open Database and relaxing it with the learned potential PET-OMat"}, "ground_state": {"method": "r²SCAN", "program": "dft", "energy_above_hull_meV_per_atom": 1, "magnetic_order": "none"}, "notes_on_the_results": {"notes": ["Its phonons live so long that scattering by electrons, which is left out, may well dominate. So the conductivity may be several times too high, and fall too fast with temperature.", "The conductivity would be 25% higher without four-phonon scattering, and unchanged in the relaxation-time approximation.", "Our own correction for the longest sound waves, which phono3py's mesh samples poorly, gives 16% of the conductivity.", "A separate calculation of its harmonic spectrum, by frozen waves, found no imaginary mode at its own wavevectors."]}, "run_times": {"this_property": ["Drawing of randomly displaced supercells: 1 s on 4 vCPUs (AMD EPYC).", "r²SCAN single point, 44 runs: from 24 s (48 atoms, 36 k-points) to 2.2 min (80 atoms, 72 k-points) on 16 vCPUs (AMD EPYC), summing to 60 min.", "phono3py and FourPhonon, phonon Boltzmann transport with three-phonon scattering and randomly sampled four-phonon processes, after a fit of force constants to given forces (16 atoms, 343 three-phonon q-points): 83 s on 16 vCPUs (AMD EPYC).", "Together these used 16 vCPU-hours."]}}